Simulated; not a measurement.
{"formula": "Li3BN2", "space_group": "I4_1/amd", "property": "refractive index and optical absorption", "method": {"name": "r²SCAN by independent particles, moved to HSE06's gap, without excitons, local fields, phonons or spin–orbit coupling", "program": "dft", "known_error": "In our tests on 54 crystals with direct gaps over 1.2 eV, it missed the refractive index measured below the gap by 3% on average, while Abbe numbers were about a quarter too high, and absorption near the edge was often only half the measured."}, "notes": ["Local fields, which are strong in a molecule or a molecular ion, would lower the index most along its bonds, and can halve the birefringence.", "The remaining notes are on the crystal's structure and ground state.", "The gap in r²SCAN is typically 20 to 30% too narrow, by our tests."], "values": {"refractive_index_at_long_wavelengths": 1.91, "electronic_permittivity": 3.66, "refractive_index_at_589_nm": 1.96, "refractive_index_at_589_nm_by_polarisation": {"across c": 2.0, "along c": 1.88}, "birefringence_at_long_wavelengths": 0.109, "birefringence_at_589_nm": 0.116, "abbe_number": 29, "onset_of_direct_absorption_at_1_per_μm_eV": 5.06, "onset_above_band_gap_eV": 0.55, "onset_of_direct_absorption_at_10_per_μm_eV": 5.45, "direct_absorption_at_589_nm_per_μm": 0, "efficiency_of_an_ideal_solar_cell_0.5_μm_thick_by_direct_absorption_percent": 0.0}, "structure": {"origin_choice": 2, "cell": {"a": 6.57, "c": 10.261}, "sites": [["Li", "8e", 0, 0.25, 0.0001], ["Li", "16g", 0.2752, 0.5252, 0.875], ["B", "8e", 0, 0.25, 0.2278], ["N", "16h", 0, 0.0464, 0.2233]], "relaxed_in": "r²SCAN", "starting_structure": "a calculated one from the Materials Project"}, "ground_state": {"method": "r²SCAN", "program": "dft", "energy_above_hull_meV_per_atom": 0, "magnetic_order": "none"}, "notes_on_the_results": {"notes": ["Every transition is moved up by 0.67 eV, which makes the least direct gap 4.51 eV, as in HSE06. That is also its band gap.", "The transition across r²SCAN's least direct gap, at Γ, is forbidden or nearly so: its Kane energy 2|p|²/m is under 0.01 eV. The first transition at that point whose mean Kane energy is 1 eV or more lies 0.81 eV higher.", "Direct absorption that is under 1 per μm, but can still matter in a thick piece, begins at the least direct gap of 4.51 eV.", "The polarisations' onsets lie close together: their spread, from where one reaches 1 per μm to where all do, is 0.03 eV.", "Up to 12 eV, the mean ε₂, smoothed by 0.1 eV, has peaks of 6.3 at 7.2 eV, 4.5 at 9.5 eV and 2.5 at 11.4 eV.", "The onsets share the error of HSE06's gap. In our tests on crystals other than halides to which it gave 4 to 6 eV, HSE06 missed 14 measured band gaps by 0.4 eV on average, nearly always too narrow, and 28 edges of absorption by as much, either way."]}, "run_times": {"this_property": ["HSE06 single point with band energies (24 atoms, 3×3×3 k-mesh, bands at 4 k-points): 8 s on 16 vCPUs (AMD EPYC).", "r²SCAN single point with independent-particle optics (24 atoms, 75 k-points, 100 bands, k·p interpolation between the k-points): 25 s on 4 vCPUs (AMD EPYC).", "r²SCAN single point with independent-particle optics (24 atoms, 75 k-points, 1 k-point for the optics, 36 empty bands): 8 s on 4 vCPUs (AMD EPYC).", "Together these used 4.3 vCPU-minutes."]}}